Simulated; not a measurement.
{"material": "amorphous SiO₂/largely crystalline HfO₂ with an oxide layer of 50% Ga and 50% In", "family": "dipole layers between amorphous silica and largely crystalline hafnia", "design": {"dopant": "Ga", "codopant": "In", "share": 50}, "added_cations_1e14_per_cm2": {"Ga": 3.63, "In": 3.63}, "method": "Learned potentials made this structure. NEP89 quenched the two films, and PET-MAD relaxed them, and then, with every mass set to 25 u, melted the middle of the stack at 5000 K, held it at 3200 K for 4.5 ps, cooled it to 1400 K in 9 ps and then to 100 K, and relaxed it. r²SCAN at 500 eV (PAW, Γ point, dipole correction) then relaxed it for up to 12 steps, towards 0.12 eV/Å. Atoms tagged 0 stayed where the potentials put them, and those tagged 2 moved as one body. The undoped stacks' and crystalline oxides' values were calculated beforehand in the DFT code, with the same PAW files. A threshold shift is the vacuum step of a blank, which is the same stack with a layer of HfO₂, less this stack's.", "check_against_measurements": "This method missed its check: for six elements, differences between mean shifts were 0.32 V off, where 0.25 was allowed and predicting no change gives 0.44. That supports a large change's direction, and not its size. The other quantities are unchecked. No measured shift was compared for Ga. No measured shift was compared for In.", "limits": "There is no silicon channel, gate metal or fixed charge, and the layer was put at the interface by hand. The potentials have no explicit long-range electrostatics. PET-MAD's energies favour large dipoles more than r²SCAN's do, so it probably exaggerates differences between layers. The slab's free faces can set its gap. The melt's height is fixed by an assumed volume for each oxide, which the added thickness mostly repeats.", "note": "This is one small glass. Its step scatters from glass to glass by 0.6 to 1.2 V, depending on the layer, so only the mean of many is a prediction. A state's shares are as the DFT code divides it among the atoms, and another division would give other shares.", "zero_of_the_shifts": "The blank only adds HfO₂ to HfO₂, which should shift nothing, yet its vacuum step lies 0.26 ± 0.05 V from that of the stack with no layer, for an unknown cause. So the zero of these shifts is unsure by about that much, and those from the blank were mostly more negative than the measured ones. This layer's mean shift is negative from the blank and positive from the stack with no layer, so the calculation doesn't show which way it moves a threshold.", "threshold_shift_of_all_cells_V": {"mean": -0.091, "standard_error": 0.069, "cells": 128, "mean_from_the_stack_with_no_layer": 0.173}, "r2SCAN": {"vacuum_step_hafnia_less_silica_eV": -1.337, "slab_gap_eV": 3.625, "highest_filled_state_shares": {"O": 0.95, "Si": 0.0, "Hf": 0.05, "In": 0.0, "Ga": 0.0}, "lowest_empty_state_shares": {"O": 0.57, "Si": 0.03, "Hf": 0.09, "In": 0.22, "Ga": 0.09}, "threshold_shift_V": 0.369, "largest_force_left_eV_per_angstrom": 0.612, "dopants": {"Ga": {"effective_coordination_number": 4.3, "oxygen_bond_angstrom": 1.884, "share_of_its_oxygens_on_Si": 0.57, "share_of_its_oxygens_on_Hf": 0.36}, "In": {"effective_coordination_number": 4.62, "oxygen_bond_angstrom": 2.116, "share_of_its_oxygens_on_Si": 0.41, "share_of_its_oxygens_on_Hf": 0.65}}, "Si_O_Si_bridges": 38, "oxygens_on_one_Si": 20, "O_O_bonds": 0}, "structure_from_the_learned_potentials": {"cell_angstrom": [10.5, 10.5, 29.0], "elements": "O O O Si O O Si O O Si Si Si O O Si Si O Si O Si O Si Si Si O O Si O Si O O O Si Si O O Si O O Si O O Si O O O O O O O O O O Si O Si Si O O Si O O O O O O O O Si O O O O Hf Hf O O O O O O O O Hf Hf O O Hf O O O Hf O O O O Hf Hf O O O O Hf O Hf O O O Hf O Hf Hf O O O O O Hf Hf Hf O O O Hf Hf O O Hf O Hf O O O Hf O Hf O O O O Hf O Hf O O O In O O O Ga O O O O In Ga In O O Ga O Ga In", "tags": "01101111001111000100001000001101110101111011110100001100111001111000101021211221222121121211111111222211122221221211122112212211122222112112221111111111111111111111", "positions_angstrom": [[9.99, 1.163, 5.429], [6.933, 1.322, 10.922], [0.874, 9.8, 16.802], [6.334, 0.602, 7.219], [10.144, 8.207, 9.384], [8.553, 5.011, 12.272], [9.838, 6.103, 15.332], [0.467, 9.248, 11.496], [8.33, 4.993, 7.921], [7.31, 4.896, 9.185], [0.16, 1.55, 9.252], [3.703, 7.574, 9.392], [8.264, 9.534, 10.73], [2.84, 4.111, 17.833], [10.016, 8.405, 7.809], [2.273, 7.023, 7.039], [2.165, 5.665, 6.141], [7.845, 6.319, 11.656], [5.89, 4.426, 8.505], [10.462, 2.546, 6.218], [2.137, 4.033, 8.21], [7.879, 7.685, 5.995], [3.246, 3.869, 12.182], [8.198, 4.75, 6.304], [9.816, 9.944, 7.308], [5.176, 10.099, 6.667], [4.969, 8.501, 6.889], [7.59, 0.715, 6.2], [7.603, 2.699, 11.549], [7.402, 6.228, 10.08], [8.616, 7.689, 7.433], [4.661, 4.756, 12.329], [5.818, 9.929, 14.868], [9.613, 8.641, 10.838], [2.608, 6.528, 8.564], [7.607, 3.688, 10.26], [9.007, 10.452, 5.984], [9.02, 2.251, 12.218], [2.999, 3.667, 10.622], [7.796, 0.374, 9.943], [2.542, 0.284, 11.826], [3.49, 7.952, 6.444], [4.847, 6.408, 12.04], [9.091, 7.39, 11.739], [9.165, 1.133, 9.619], [3.78, 2.587, 13.068], [8.546, 9.016, 5.232], [4.734, 10.245, 13.768], [6.987, 0.029, 8.584], [0.841, 7.789, 7.088], [8.214, 6.169, 5.462], [1.482, 3.083, 5.857], [0.893, 5.332, 10.331], [0.866, 0.565, 15.683], [6.249, 7.796, 6.151], [5.566, 3.624, 7.106], [1.653, 4.036, 9.751], [6.434, 6.686, 12.415], [1.197, 0.311, 9.492], [2.477, 4.132, 6.625], [10.492, 2.224, 7.801], [6.778, 2.877, 12.993], [4.482, 6.669, 10.484], [2.788, 8.762, 10.05], [2.048, 4.664, 12.927], [5.664, 2.043, 7.419], [4.088, 3.887, 6.478], [4.992, 8.235, 8.478], [1.799, 9.899, 10.734], [6.736, 4.058, 6.058], [0.663, 2.795, 10.138], [9.41, 3.754, 5.874], [3.535, 0.435, 21.754], [8.17, 0.675, 19.348], [2.123, 5.692, 22.239], [4.438, 8.213, 18.123], [10.156, 6.544, 19.026], [8.744, 2.193, 23.719], [8.746, 9.189, 23.72], [0.291, 4.037, 18.563], [1.008, 0.442, 21.954], [6.259, 3.943, 21.954], [0.686, 9.193, 23.766], [6.523, 5.343, 18.582], [10.039, 0.441, 23.346], [0.224, 9.874, 19.381], [8.302, 6.196, 14.944], [2.124, 9.192, 22.24], [10.437, 7.149, 16.436], [8.744, 5.693, 23.721], [7.185, 0.201, 14.515], [2.923, 9.056, 16.97], [8.433, 9.196, 18.056], [4.776, 5.624, 19.579], [7.627, 5.749, 20.179], [3.007, 0.379, 18.031], [3.378, 7.268, 19.634], [3.603, 3.795, 19.613], [8.787, 7.436, 21.762], [3.494, 9.189, 23.712], [8.787, 0.437, 21.763], [0.685, 2.193, 23.767], [1.169, 1.004, 18.745], [2.805, 9.132, 20.169], [1.241, 5.51, 17.558], [6.26, 0.444, 21.954], [3.534, 3.939, 21.756], [1.006, 3.942, 21.951], [4.787, 7.442, 23.341], [10.309, 4.73, 16.166], [7.375, 9.193, 22.247], [2.122, 2.193, 22.239], [5.363, 5.168, 14.976], [5.933, 2.192, 23.768], [2.305, 0.614, 14.992], [7.38, 2.146, 20.23], [2.172, 2.239, 20.063], [4.787, 0.441, 23.34], [10.039, 3.941, 23.345], [8.532, 1.53, 14.03], [4.748, 2.703, 15.567], [1.009, 7.441, 21.953], [6.26, 7.443, 21.956], [9.446, 4.856, 19.814], [4.787, 3.941, 23.34], [5.934, 5.691, 23.768], [6.266, 10.085, 19.315], [5.607, 1.882, 17.29], [8.516, 2.862, 15.404], [7.374, 2.193, 22.246], [3.492, 2.19, 23.71], [3.494, 5.693, 23.711], [0.687, 5.691, 23.766], [10.039, 7.441, 23.345], [9.761, 1.78, 18.863], [10.242, 8.397, 18.117], [3.536, 7.437, 21.755], [2.248, 5.592, 20.039], [7.535, 1.606, 17.568], [8.784, 3.94, 21.763], [7.374, 5.692, 22.248], [5.934, 9.194, 23.767], [9.413, 2.995, 17.158], [5.502, 3.97, 17.567], [6.164, 8.369, 15.292], [2.846, 8.294, 15.281], [2.4, 6.61, 14.21], [10.144, 0.554, 14.654], [1.958, 7.518, 18.067], [3.845, 7.208, 12.945], [5.363, 3.506, 13.926], [8.266, 4.264, 18.279], [6.699, 6.72, 17.228], [2.601, 5.456, 15.906], [0.277, 6.293, 13.991], [6.418, 8.808, 17.584], [6.576, 6.549, 15.31], [0.09, 5.181, 12.182], [5.339, 10.437, 16.426], [4.742, 2.126, 19.119], [4.08, 4.39, 16.305], [0.675, 1.806, 16.774], [3.26, 0.711, 13.416], [4.281, 0.137, 19.788]]}, "structure_after_r2SCAN": {"cell_angstrom": [10.5, 10.5, 29.0], "elements": "O O O Si O O Si O O Si Si Si O O Si Si O Si O Si O Si Si Si O O Si O Si O O O Si Si O O Si O O Si O O Si O O O O O O O O O O Si O Si Si O O Si O O O O O O O O Si O O O O Hf Hf O O O O O O O O Hf Hf O O Hf O O O Hf O O O O Hf Hf O O O O Hf O Hf O O O Hf O Hf Hf O O O O O Hf Hf Hf O O O Hf Hf O O Hf O Hf O O O Hf O Hf O O O O Hf O Hf O O O In O O O Ga O O O O In Ga In O O Ga O Ga In", "tags": "01101111001111000100001000001101110101111011110100001100111001111000101021211221222121121211111111222211122221221211122112212211122222112112221111111111111111111111", "positions_angstrom": [[9.99, 1.163, 5.429], [6.935, 1.347, 10.916], [1.176, 10.396, 16.769], [6.334, 0.602, 7.219], [10.177, 8.246, 9.378], [8.649, 5.096, 12.27], [10.034, 6.665, 15.239], [0.511, 9.335, 11.473], [8.33, 4.993, 7.921], [7.31, 4.896, 9.185], [0.181, 1.577, 9.253], [3.702, 7.59, 9.372], [8.291, 9.569, 10.726], [2.901, 4.478, 17.692], [10.016, 8.405, 7.809], [2.273, 7.023, 7.039], [2.165, 5.665, 6.141], [7.926, 6.372, 11.619], [5.89, 4.426, 8.505], [10.462, 2.546, 6.218], [2.137, 4.033, 8.21], [7.879, 7.685, 5.995], [3.276, 4.06, 12.148], [8.198, 4.75, 6.304], [9.816, 9.944, 7.308], [5.176, 10.099, 6.667], [4.969, 8.501, 6.889], [7.59, 0.715, 6.2], [7.613, 2.716, 11.537], [7.432, 6.24, 10.063], [8.616, 7.689, 7.433], [4.703, 4.947, 12.348], [5.897, 10.194, 14.741], [9.663, 8.717, 10.821], [2.608, 6.528, 8.564], [7.617, 3.715, 10.268], [9.007, 10.452, 5.984], [9.039, 2.297, 12.197], [3.028, 3.881, 10.593], [7.805, 0.402, 9.936], [2.62, 0.362, 11.721], [3.49, 7.952, 6.444], [4.945, 6.58, 12.012], [9.18, 7.436, 11.694], [9.181, 1.166, 9.628], [3.854, 2.752, 12.923], [8.546, 9.016, 5.232], [4.953, 10.496, 13.507], [6.987, 0.029, 8.584], [0.841, 7.789, 7.088], [8.214, 6.169, 5.462], [1.482, 3.083, 5.857], [0.819, 5.367, 10.262], [1.121, 1.061, 15.559], [6.249, 7.796, 6.151], [5.566, 3.624, 7.106], [1.643, 4.088, 9.74], [6.534, 6.814, 12.371], [1.215, 0.329, 9.432], [2.477, 4.132, 6.625], [10.492, 2.224, 7.801], [6.817, 3.022, 12.971], [4.506, 6.715, 10.467], [2.787, 8.777, 10.02], [2.11, 4.872, 12.92], [5.664, 2.043, 7.419], [4.088, 3.887, 6.478], [4.992, 8.235, 8.478], [1.839, 9.956, 10.68], [6.736, 4.058, 6.058], [0.741, 2.79, 10.151], [9.41, 3.754, 5.874], [3.622, 0.95, 21.574], [8.059, 1.188, 19.001], [2.21, 6.206, 22.059], [4.64, 8.61, 17.913], [10.312, 6.98, 18.836], [8.83, 2.708, 23.539], [8.832, 9.704, 23.54], [0.446, 4.453, 18.533], [1.094, 0.957, 21.774], [6.346, 4.458, 21.774], [0.772, 9.707, 23.586], [6.646, 5.625, 18.398], [10.126, 0.956, 23.166], [0.557, 10.312, 19.259], [8.504, 6.597, 14.827], [2.21, 9.706, 22.06], [10.558, 7.815, 16.244], [8.831, 6.208, 23.541], [7.276, 0.528, 14.624], [3.226, 9.606, 16.735], [8.629, 9.658, 17.898], [4.928, 6.075, 19.426], [7.713, 6.192, 19.973], [3.373, 1.019, 17.829], [3.58, 7.763, 19.444], [3.762, 4.265, 19.453], [8.874, 7.951, 21.582], [3.58, 9.704, 23.532], [8.874, 0.952, 21.583], [0.772, 2.707, 23.587], [1.316, 1.474, 18.556], [3.047, 9.643, 19.95], [1.479, 6.01, 17.599], [6.346, 0.959, 21.774], [3.621, 4.454, 21.576], [1.093, 4.456, 21.771], [4.874, 7.956, 23.161], [10.571, 5.337, 16.115], [7.462, 9.707, 22.067], [2.208, 2.707, 22.059], [5.574, 5.47, 14.899], [6.02, 2.707, 23.587], [2.547, 0.972, 14.848], [7.572, 2.694, 20.029], [2.241, 2.712, 19.894], [4.873, 0.955, 23.16], [10.126, 4.456, 23.165], [8.636, 1.808, 14.076], [4.638, 3.14, 15.422], [1.095, 7.956, 21.773], [6.347, 7.958, 21.776], [9.531, 5.313, 19.659], [4.874, 4.456, 23.16], [6.02, 6.206, 23.588], [6.492, 10.245, 19.41], [5.125, 2.15, 17.157], [8.715, 3.245, 15.362], [7.46, 2.708, 22.066], [3.579, 2.704, 23.53], [3.581, 6.208, 23.531], [0.774, 6.205, 23.586], [10.126, 7.956, 23.165], [9.803, 2.021, 18.345], [10.456, 8.882, 18.006], [3.623, 7.952, 21.574], [2.368, 6.105, 19.789], [7.01, 1.73, 17.419], [8.871, 4.455, 21.583], [7.461, 6.207, 22.068], [6.02, 9.709, 23.587], [9.797, 3.572, 16.947], [5.43, 4.277, 17.543], [6.324, 8.665, 15.162], [2.947, 8.796, 15.096], [2.51, 7.059, 14.143], [10.337, 0.951, 14.62], [2.142, 8.035, 17.922], [4.016, 7.474, 12.902], [5.426, 3.794, 13.831], [8.427, 4.617, 18.091], [6.867, 7.029, 17.096], [2.828, 6.056, 15.91], [0.445, 6.736, 13.868], [6.635, 9.143, 17.484], [6.762, 6.868, 15.181], [0.174, 5.451, 12.175], [5.144, 10.627, 16.21], [4.87, 2.575, 19.204], [4.201, 4.87, 16.184], [1.033, 2.392, 16.538], [3.427, 0.905, 13.222], [4.562, 0.567, 19.755]]}, "run_times": ["melt and quench of 2 cells with the learned potential PET-MAD, 64 runs (164 atoms): 2,065 to 4,685 s each on 4 vCPUs (AMD EPYC, Intel Xeon).", "r²SCAN relaxation, 128 runs (164 atoms): 97 to 764 s each on 16 vCPUs (AMD EPYC, Intel Xeon).", "HSE06 single point, 4 runs (164 atoms): 404 to 773 s each on 16 vCPUs (AMD EPYC, Intel Xeon)."]}